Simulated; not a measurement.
{"formula": "Hg2SO4", "space_group": "P2/c", "property": "relaxed structure and ground state", "method": {"name": "r²SCAN+rVV10", "program": "dft", "spin_orbit_shift_from": {"band gap": "r²SCAN+rVV10+SOC", "formation energy": "r²SCAN+rVV10+SOC"}, "in_general": "The crystal is relaxed with density functional theory in a plane-wave PAW code, using r²SCAN+rVV10, with spin. That is r²SCAN, a meta-GGA functional, with the nonlocal rVV10 term for dispersion forces. DFT starts from a learned potential's guess (PET-MAD or PET-OMat) where that lies near the starting structure, and from the starting structure too where the guess goes far. A few collinear magnetic orders are tried wherever a moment survives, and the relaxation keeps the starting symmetry unless such an order lowers it. All this is at 0 K, for perfectly ordered crystals, without zero-point energy, spin–orbit coupling or a Hubbard U."}, "structure": {"cell": {"a": 6.309, "b": 4.366, "c": 8.332, "beta": 92.38}, "sites": [["Hg", "4g", 0.3089, 0.061, 0.0267], ["S", "2e", 0, 0.4402, 0.25], ["O", "4g", 0.0025, 0.2343, 0.1043], ["O", "4g", 0.1961, 0.3811, 0.7595]], "relaxed_in": "r²SCAN+rVV10", "starting_structure": "a measured one from the Crystallography Open Database", "before_relaxation": {"space_group": "P2/c", "cell": {"a": 6.277, "b": 4.429, "c": 8.36, "beta": 91.7}, "sites": [["Hg", "4g", 0.3068, 0.0529, 0.0203], ["S", "2e", 0, 0.4326, 0.25], ["O", "4g", 0.0038, 0.228, 0.1058], ["O", "4g", 0.1943, 0.3901, 0.7586]]}}, "values": {"volume_Å3_per_atom": 16.38, "density_g_per_cm3": 7.2, "formation_energy_eV_per_atom": -1.079, "cohesive_energy_eV_per_atom": 3.36, "band_gap_eV": 2.37, "least_direct_gap_eV": 3.15, "formation_energy_with_spin_orbit_eV_per_atom": -1.07, "band_gap_with_spin_orbit_eV": 2.4, "magnetic_order": "none"}, "measured": ["Measured at 295 K: a = 6.277 Å, b = 4.429 Å, c = 8.360 Å and β = 91.70° (Weil, Acta Crystallographica E, 2014; COD 2239823). The relaxed volume is 1.3% smaller. In the measured cell, the relaxed fractional coordinates put every atom within 0.07 Å of its measured place."], "notes_on_the_results": {"notes": ["Relaxed Hg₂SO₄: space group P2/c, 14 atoms in the primitive cell, 16.38 Å³ per atom, 7.20 g/cm³", "Neighbours: Hg has 4 O (1 at 2.20 and 3 at 2.56 to 2.85 Å) and 1 Hg at 2.53 Å [HgO₄, all to one side, with angles of 68 to 148°; 1 more O at 3.21 Å]. S has 4 O (2 at 1.46 and 2 at 1.51 Å). O1 has 1 S at 1.51 Å and 2 Hg at 2.20 and 2.56 Å. O2 has 1 S at 1.46 Å and 2 Hg at 2.70 and 2.85 Å.", "The strongest bonds, judged by their lengths, form chains, and the shortest contact between those is Hg–O at 2.56 Å.", "Formation energy: −1.079 eV per atom, from solid Hg (space group R-3m), orthorhombic S₈ (space group Fddd) and O₂ molecules.", "Magnetism: no moments survive from a start with parallel spins.", "Band gap (r²SCAN+rVV10): 2.37 eV, indirect, from the zone-boundary point k = (0.5, 0.5, 0) to the zone-boundary point k = (0.5, 0, 0). The least direct gap is 3.15 eV, at a point near k = (0.5, 0.08, −0.02). Here k is in the reciprocal axes of the conventional cell.", "Band gap in r²SCAN+rVV10, with spin–orbit coupling: 2.40 eV, against 2.37 eV without it. With it the least direct gap is 3.14 eV.", "In r²SCAN+rVV10 the coupling raises the formation energy by 0.009 eV per atom, to −1.070."]}, "run_times": {"this_calculation": ["r²SCAN+rVV10 single point, 2 runs (14 atoms): 8 s (32 k-points) and 16 s (48 k-points, spin-polarised) on 4 vCPUs (AMD EPYC).", "r²SCAN+rVV10 relaxation, 2 runs (14 atoms): 9 s (180 k-points, 2 steps) and 10 s (48 k-points, 10 steps) on 16 vCPUs (AMD EPYC).", "r²SCAN+rVV10 single point with band energies (14 atoms, 48 k-points, bands at 96 k-points): 9 s on 16 vCPUs (AMD EPYC).", "r²SCAN+rVV10 single point with band energies, 2 runs (14 atoms, 48 k-points): 12 s (bands at 24 k-points) and 13 s (bands at 26 k-points) on 4 vCPUs (AMD EPYC).", "r²SCAN+rVV10+SOC single point with band energies (14 atoms, 32 k-points, bands at 15 k-points): 13 s on 16 vCPUs (AMD EPYC).", "Together these used 14 vCPU-minutes."]}}